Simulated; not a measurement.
{"formula": "Cs3Cd4F12", "space_group": "Im-3m", "property": "optical response and colour of a metal", "method": {"name": "r²SCAN", "program": "dft", "known_error": "In our tests on 21 metals, its reflectance near 633 nm missed the measured one by 4 percentage points in the median, but by 19 to 28 in copper, TiN and AuAl₂, and in an earlier test by 38 in VN."}, "notes": ["The spectrum is that of independent particles, without local fields or spin–orbit coupling. The free electrons' damping isn't calculated, but taken as 0.1 eV. The transitions between bands are smeared by 0.1 eV, and their lifetimes, which would smooth peaks and dips, are left out.", "A reflectance is a flat surface's at normal incidence, and the colour is that of its mirror reflection in daylight. They and ε are means over polarisations. The film is free-standing and has that mean ε, and the sunlight is AM1.5G. The sphere is far smaller than the wavelength, and a value for a range is a mean over photon energy. The dip is the lowest clear local minimum from 390 to 750 nm, and its place is only rough.", "The lowest plasmon is taken as the first energy at which ε₁ rises through zero with an ε₂ under 2, or under 5 if that zero is sharp. The strongest peak of energy loss can lie far higher."], "caution": "The crystal's structure or ground state is in some doubt; see the notes after the results.", "values": {"unscreened_plasma_energy_of_free_electrons_eV": 1.79, "lowest_plasmon_eV": 1.25, "interband_onset_eV": null, "width_of_clear_window_above_plasmon_eV": 5.98, "reflectance_percent": {"450 nm": 3, "550 nm": 2, "633 nm": 1, "650 nm": 1}, "permittivity_at_633_nm": {"ε1": 1.4, "ε2": 0.05}, "dip_in_reflectance": {"wavelength_nm": 730, "reflectance_percent": 0}, "interband_ε2": {"0.5 eV": 0.73, "0.75 eV": 0.18, "1 eV": 0.32, "1.25 eV": 0.35, "1.5 eV": 0.18, "2 eV": 0.01, "3 eV": 0.0, "5 eV": 0.01}, "colour_CIELAB": {"L*": 13, "a*": -3, "b*": -10, "C*": 10}, "sunlight_absorbed_by_an_opaque_piece_percent": 82, "daylight_through_a_10_nm_film_percent": 99, "absorption_of_a_small_sphere_in_water_um2_per_um3": {"400 to 700 nm": 0.29, "700 to 1350 nm": 4.9}, "mean_interband_ε2_from_800_to_2500_nm": 0.3}, "structure": {"cell": {"a": 8.837}, "sites": [["Cs", "6b", 0, 0.5, 0.5], ["Cd", "8c", 0.25, 0.25, 0.25], ["F", "24h", 0, 0.2557, 0.2557]], "relaxed_in": "r²SCAN", "starting_structure": "a calculated one from the Alexandria database"}, "ground_state": {"method": "r²SCAN", "program": "dft", "energy_above_hull_meV_per_atom": 27, "magnetic_order": "none"}, "notes_on_the_results": {"notes": ["With the transitions between bands, the lowest plasmon lies at 1.25 eV, where the mean ε₁ rises through zero and ε₂, with the free electrons' part, is 0.51.", "Up to 8 eV, the mean ε₂ of the transitions between bands has local peaks of 0.39 at 1.2 eV and 1.7 at 7.7 eV. It is already over 1 at 0.3 eV, the lowest energy that is looked at, so no onset is given. But it falls under 1 higher up. Counting only energies below 5 eV, it stays there longest from 0.47 eV, and that stretch ends at 7.23 eV. It stays under 1 from the plasmon up to 7.23 eV, which is a clear window of 5.98 eV.", "Between 0.5 and 5 eV, a small sphere of it in water absorbs with its most prominent peak at 0.78 eV, where its cross-section for each volume is 101 μm² per μm³ and ε is −3.5 + 0.83i. The sphere's plasmon needs ε₁ near −3.5 and a small ε₂.", "The remaining notes are on the crystal's structure and ground state.", "By the formula's charges, its anions' p bands have holes, which r²SCAN tends to spread too far. A real crystal would probably trap those, on single anions or between two, and so have a gap."]}, "run_times": {"this_property": ["r²SCAN single point with independent-particle optics (19 atoms, 6×6×6 k-mesh, 197 bands, k·p interpolation between the k-points): 1.9 min on 4 vCPUs (Intel Xeon)."]}}